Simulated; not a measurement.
{"material": "amorphous SiO₂/largely crystalline HfO₂ with an oxide layer of 75% Ce and 25% Al", "family": "dipole layers between amorphous silica and largely crystalline hafnia", "design": {"dopant": "Al", "codopant": "Ce", "share": 75}, "added_cations_1e14_per_cm2": {"Al": 1.81, "Ce": 5.44}, "method": "Learned potentials made this structure. NEP89 quenched the two films, and PET-MAD relaxed them, and then, with every mass set to 25 u, melted the middle of the stack at 5000 K, held it at 3200 K for 4.5 ps, cooled it to 1400 K in 9 ps and then to 100 K, and relaxed it. r²SCAN at 500 eV (PAW, Γ point, dipole correction) then relaxed it for up to 12 steps, towards 0.12 eV/Å. Atoms tagged 0 stayed where the potentials put them, and those tagged 2 moved as one body. The undoped stacks' and crystalline oxides' values were calculated beforehand in the DFT code, with the same PAW files. A threshold shift is the vacuum step of a blank, which is the same stack with a layer of HfO₂, less this stack's.", "check_against_measurements": "This method missed its check: for six elements, differences between mean shifts were 0.32 V off, where 0.25 was allowed and predicting no change gives 0.44. That supports a large change's direction, and not its size. The other quantities are unchecked. Measured with Al alone, in other stacks: +40 mV for each 10¹⁴/cm² (Suarez-Segovia et al., IEEE Electron Device Letters), and +0.12 V for 0.56 nm of its oxide (Zheng et al., IEEE Transactions on Electron Devices, 2022). No measured shift was compared for Ce.", "limits": "There is no silicon channel, gate metal or fixed charge, and the layer was put at the interface by hand. The potentials have no explicit long-range electrostatics. PET-MAD's energies favour large dipoles more than r²SCAN's do, so it probably exaggerates differences between layers. The slab's free faces can set its gap. The melt's height is fixed by an assumed volume for each oxide, which the added thickness mostly repeats.", "note": "This is one small glass. Its step scatters from glass to glass by 0.6 to 1.2 V, depending on the layer, so only the mean of many is a prediction. A state's shares are as the DFT code divides it among the atoms, and another division would give other shares.", "zero_of_the_shifts": "The blank only adds HfO₂ to HfO₂, which should shift nothing, yet its vacuum step lies 0.26 ± 0.05 V from that of the stack with no layer, for an unknown cause. So the zero of these shifts is unsure by about that much, and those from the blank were mostly more negative than the measured ones.", "threshold_shift_of_all_cells_V": {"mean": -0.369, "standard_error": 0.062, "cells": 121, "mean_from_the_stack_with_no_layer": -0.102}, "r2SCAN": {"vacuum_step_hafnia_less_silica_eV": -1.608, "slab_gap_eV": 1.871, "highest_filled_state_shares": {"O": 0.9, "Si": 0.01, "Hf": 0.01, "Al": 0.0, "Ce": 0.08}, "lowest_empty_state_shares": {"O": 0.03, "Si": 0.0, "Hf": 0.0, "Al": 0.0, "Ce": 0.97}, "threshold_shift_V": -0.288, "largest_force_left_eV_per_angstrom": 0.071, "dopants": {"Al": {"effective_coordination_number": 4.81, "oxygen_bond_angstrom": 1.854, "share_of_its_oxygens_on_Si": 0.33, "share_of_its_oxygens_on_Hf": 0.56}, "Ce": {"effective_coordination_number": 5.66, "oxygen_bond_angstrom": 2.254, "share_of_its_oxygens_on_Si": 0.19, "share_of_its_oxygens_on_Hf": 0.65}}, "Si_O_Si_bridges": 43, "oxygens_on_one_Si": 10, "O_O_bonds": 0}, "structure_from_the_learned_potentials": {"cell_angstrom": [10.5, 10.5, 29.0], "elements": "O O O O Si Si O Si Si Si Si O O Si O O O O Si O O O Si O O O Si Si O Si Si Si Si O O O O Si O O O Si O Si O O O O Si O O O O O O Si Si O Si O O O O O Si O O O O Si O O Hf O O O O O O O O O O O O O O Hf O Hf O Hf O O Hf O O O O O Hf Hf O Hf O O O O O Hf O Hf Hf Hf O Hf O Hf O Hf O O O O O O Hf Hf Hf O Hf O O O Hf Hf Hf O O O O Hf Hf O O Al O O O Ce O Ce O O O Ce Ce O O O O O Ce Al O O Ce", "tags": "11100110101111110100100100100100010101110111101110000011010011101010010111211112112221122211221212112121222222211222121212121112221211212112111211111111111111111111111", "positions_angstrom": [[1.164, 4.59, 11.078], [2.005, 4.443, 13.694], [10.01, 8.959, 14.791], [1.158, 9.436, 7.16], [10.282, 9.322, 7.966], [7.323, 8.933, 12.092], [7.308, 3.424, 15.532], [3.871, 9.848, 6.474], [8.693, 7.979, 14.654], [7.702, 5.45, 6.425], [3.625, 0.318, 9.367], [3.764, 7.699, 10.268], [1.2, 6.902, 9.896], [9.081, 0.723, 12.268], [4.447, 10.304, 10.682], [8.012, 7.884, 13.132], [6.388, 6.367, 6.226], [3.968, 8.939, 12.946], [8.786, 3.986, 8.818], [4.925, 8.612, 6.304], [10.253, 4.687, 8.902], [4.45, 1.598, 8.795], [5.206, 7.167, 6.987], [4.385, 1.18, 12.976], [5.641, 7.363, 8.552], [8.546, 9.056, 5.386], [2.274, 7.598, 10.926], [4.771, 2.083, 7.282], [7.656, 3.997, 5.691], [1.05, 5.287, 9.61], [1.164, 9.407, 5.548], [3.706, 4.853, 7.882], [9.131, 0.048, 5.789], [4.736, 4.629, 9.104], [3.899, 6.18, 6.946], [8.34, 3.838, 10.326], [9.299, 10.493, 7.418], [7.47, 3.439, 11.622], [1.475, 5.803, 16.437], [3.639, 4.316, 11.611], [9.624, 7.906, 7.505], [0.944, 10.295, 10.611], [2.406, 6.605, 12.195], [4.95, 4.528, 10.703], [1.687, 9.048, 11.348], [0.422, 7.996, 5.14], [2.115, 0.67, 9.883], [6.457, 8.308, 10.879], [5.361, 7.355, 10.154], [3.931, 3.467, 7.05], [6.352, 2.299, 7.15], [4.395, 0.877, 6.239], [0.125, 0.099, 5.082], [2.744, 9.601, 5.289], [8.963, 0.708, 13.869], [3.926, 8.082, 14.337], [9.46, 7.758, 5.87], [8.021, 1.949, 11.96], [7.792, 2.586, 6.496], [8.871, 6.288, 5.649], [5.62, 5.979, 10.991], [5.944, 3.321, 11.076], [8.492, 9.889, 11.539], [8.246, 1.367, 5.507], [4.678, 10.26, 12.303], [8.867, 2.793, 7.707], [7.471, 8.482, 15.564], [2.251, 5.004, 8.581], [7.91, 5.144, 8.031], [2.269, 4.982, 12.221], [3.472, 9.816, 8.062], [10.475, 9.6, 9.521], [1.968, 2.613, 18.483], [0.739, 4.199, 18.245], [1.504, 9.462, 23.915], [3.123, 7.671, 18.236], [1.381, 9.44, 16.547], [1.037, 0.79, 18.38], [5.852, 6.227, 19.641], [6.747, 5.963, 23.918], [3.171, 9.45, 20.22], [8.361, 7.766, 18.34], [1.819, 7.711, 22.098], [9.562, 9.466, 23.865], [9.559, 5.97, 23.873], [6.578, 6.055, 16.371], [8.544, 2.507, 20.103], [5.6, 0.714, 23.486], [4.349, 4.221, 21.905], [8.191, 5.967, 22.396], [6.311, 4.018, 18.343], [4.554, 7.761, 19.667], [4.349, 0.714, 21.9], [7.075, 4.216, 22.102], [0.817, 7.644, 15.821], [7.074, 0.715, 22.102], [3.266, 6.058, 20.244], [4.305, 5.974, 23.863], [7.297, 0.81, 16.168], [8.785, 4.574, 18.005], [5.603, 4.215, 23.49], [4.534, 0.5, 19.724], [7.073, 7.715, 22.104], [7.34, 5.96, 18.259], [1.822, 0.714, 22.098], [9.601, 0.715, 21.912], [9.561, 2.465, 23.867], [6.748, 9.465, 23.918], [1.82, 4.217, 22.092], [2.937, 9.463, 22.382], [4.306, 9.466, 23.855], [9.984, 0.788, 19.824], [1.834, 9.357, 18.507], [0.357, 0.713, 23.493], [9.6, 4.217, 21.913], [5.599, 7.714, 23.49], [8.424, 9.447, 20.312], [0.357, 4.214, 23.494], [0.515, 5.991, 20.027], [0.354, 7.712, 23.496], [8.807, 0.412, 18.24], [1.503, 5.96, 23.916], [3.558, 0.121, 17.93], [1.504, 2.467, 23.909], [0.657, 2.367, 14.369], [3.443, 2.278, 20.017], [6.4, 4.94, 14.584], [2.94, 5.965, 22.385], [8.189, 9.465, 22.394], [4.306, 2.466, 23.854], [9.82, 4.236, 19.791], [6.748, 2.465, 23.914], [6.195, 0.981, 18.751], [0.592, 2.555, 20.082], [8.191, 2.465, 22.392], [9.774, 7.671, 19.789], [2.938, 2.466, 22.38], [4.754, 1.441, 15.703], [9.784, 2.397, 16.603], [9.602, 7.712, 21.912], [8.464, 5.916, 20.241], [1.912, 5.966, 18.531], [7.249, 9.58, 18.657], [4.349, 7.713, 21.902], [5.753, 9.373, 20.089], [3.759, 0.061, 16.154], [4.537, 9.049, 15.576], [2.458, 0.522, 15.005], [0.57, 7.619, 18.067], [0.285, 4.105, 15.823], [4.965, 3.725, 14.291], [6.55, 1.537, 14.483], [5.838, 8.213, 17.835], [0.1, 0.76, 11.623], [5.112, 6.944, 14.525], [7.724, 2.403, 17.63], [3.077, 2.502, 14.378], [2.424, 7.683, 14.683], [6.261, 10.003, 12.782], [3.253, 4.35, 18.288], [0.43, 9.395, 19.981], [7.461, 4.41, 12.91], [0.195, 0.656, 15.482], [5.941, 7.783, 16.07], [9.508, 6.614, 15.144], [2.06, 2.805, 16.454], [4.776, 4.29, 19.698]]}, "structure_after_r2SCAN": {"cell_angstrom": [10.5, 10.5, 29.0], "elements": "O O O O Si Si O Si Si Si Si O O Si O O O O Si O O O Si O O O Si Si O Si Si Si Si O O O O Si O O O Si O Si O O O O Si O O O O O O Si Si O Si O O O O O Si O O O O Si O O Hf O O O O O O O O O O O O O O Hf O Hf O Hf O O Hf O O O O O Hf Hf O Hf O O O O O Hf O Hf Hf Hf O Hf O Hf O Hf O O O O O O Hf Hf Hf O Hf O O O Hf Hf Hf O O O O Hf Hf O O Al O O O Ce O Ce O O O Ce Ce O O O O O Ce Al O O Ce", "tags": "11100110101111110100100100100100010101110111101110000011010011101010010111211112112221122211221212112121222222211222121212121112221211212112111211111111111111111111111", "positions_angstrom": [[1.107, 4.515, 11.003], [1.977, 4.291, 13.572], [10.014, 8.777, 14.902], [1.158, 9.436, 7.16], [10.282, 9.322, 7.966], [7.38, 8.845, 12.007], [7.255, 3.138, 15.395], [3.871, 9.848, 6.474], [8.732, 7.782, 14.572], [7.702, 5.45, 6.425], [3.655, 0.296, 9.354], [3.735, 7.649, 10.18], [1.145, 6.881, 9.87], [9.069, 0.64, 12.216], [4.534, 10.18, 10.58], [8.163, 7.835, 13.011], [6.388, 6.367, 6.226], [4.019, 8.701, 12.759], [8.786, 3.986, 8.818], [4.925, 8.612, 6.304], [10.239, 4.698, 8.833], [4.45, 1.598, 8.795], [5.206, 7.167, 6.987], [4.355, 0.97, 12.866], [5.641, 7.363, 8.552], [8.546, 9.056, 5.386], [2.267, 7.53, 10.871], [4.771, 2.083, 7.282], [7.656, 3.997, 5.691], [1.02, 5.275, 9.565], [1.164, 9.407, 5.548], [3.706, 4.853, 7.882], [9.131, 0.048, 5.789], [4.765, 4.612, 9.076], [3.899, 6.18, 6.946], [8.383, 3.798, 10.331], [9.299, 10.493, 7.418], [7.492, 3.376, 11.599], [1.454, 5.548, 16.261], [3.598, 4.13, 11.51], [9.624, 7.906, 7.505], [0.979, 10.239, 10.624], [2.459, 6.461, 12.07], [4.937, 4.45, 10.671], [1.689, 8.969, 11.358], [0.422, 7.996, 5.14], [2.172, 0.629, 9.955], [6.488, 8.186, 10.844], [5.332, 7.288, 10.137], [3.931, 3.467, 7.05], [6.352, 2.299, 7.15], [4.395, 0.877, 6.239], [0.125, 0.099, 5.082], [2.744, 9.601, 5.289], [8.95, 0.445, 13.802], [3.942, 7.827, 14.137], [9.46, 7.758, 5.87], [8.039, 1.901, 11.986], [7.792, 2.586, 6.496], [8.871, 6.288, 5.649], [5.525, 5.922, 11.02], [5.971, 3.27, 11.042], [8.452, 9.873, 11.395], [8.246, 1.367, 5.507], [4.704, 10.068, 12.191], [8.867, 2.793, 7.707], [7.456, 8.209, 15.441], [2.251, 5.004, 8.581], [7.91, 5.144, 8.031], [2.252, 4.852, 12.109], [3.472, 9.816, 8.062], [10.511, 9.586, 9.517], [1.986, 2.24, 18.266], [0.785, 3.87, 18.054], [1.564, 9.14, 23.694], [3.143, 7.35, 18.053], [1.835, 9.172, 16.317], [0.954, 0.443, 18.09], [5.882, 5.923, 19.447], [6.806, 5.642, 23.697], [3.215, 9.131, 20.006], [8.348, 7.476, 18.15], [1.878, 7.39, 21.878], [9.621, 9.145, 23.645], [9.618, 5.649, 23.652], [6.535, 5.811, 16.241], [8.584, 2.204, 19.859], [5.658, 0.392, 23.266], [4.408, 3.899, 21.684], [8.25, 5.646, 22.175], [6.364, 3.745, 18.168], [4.6, 7.457, 19.461], [4.408, 0.392, 21.679], [7.134, 3.894, 21.882], [0.916, 7.425, 15.674], [7.133, 0.394, 21.881], [3.305, 5.706, 20.014], [4.364, 5.652, 23.642], [7.027, 0.489, 16.114], [8.852, 4.32, 17.769], [5.662, 3.894, 23.269], [4.556, 0.216, 19.535], [7.132, 7.394, 21.884], [7.378, 5.653, 18.092], [1.881, 0.392, 21.877], [9.66, 0.394, 21.691], [9.62, 2.144, 23.646], [6.807, 9.144, 23.697], [1.879, 3.896, 21.872], [2.996, 9.142, 22.161], [4.365, 9.145, 23.634], [9.974, 0.454, 19.59], [1.896, 9.081, 18.359], [0.416, 0.392, 23.272], [9.66, 3.896, 21.692], [5.658, 7.393, 23.27], [8.462, 9.159, 20.081], [0.416, 3.893, 23.273], [0.542, 5.723, 19.755], [0.414, 7.391, 23.276], [8.799, 0.074, 17.998], [1.562, 5.639, 23.696], [3.503, -0.011, 17.78], [1.563, 2.146, 23.688], [0.395, 2.357, 14.25], [3.456, 1.993, 19.838], [6.341, 4.684, 14.499], [2.999, 5.644, 22.164], [8.248, 9.144, 22.173], [4.366, 2.144, 23.633], [9.87, 3.928, 19.567], [6.807, 2.143, 23.693], [6.227, 0.751, 18.676], [0.627, 2.203, 19.85], [8.25, 2.143, 22.172], [9.801, 7.404, 19.565], [2.997, 2.145, 22.159], [4.454, 1.123, 15.526], [9.711, 2.116, 16.529], [9.661, 7.391, 21.691], [8.51, 5.6, 20.023], [1.957, 5.64, 18.302], [7.24, 9.29, 18.43], [4.408, 7.392, 21.681], [5.781, 9.077, 19.888], [3.399, -0.305, 15.923], [4.486, 8.816, 15.371], [2.218, 0.301, 14.582], [0.594, 7.452, 17.825], [0.088, 3.914, 15.682], [4.937, 3.435, 14.165], [6.314, 1.267, 14.425], [5.779, 7.978, 17.642], [0.105, 0.695, 11.622], [5.124, 6.694, 14.352], [7.696, 2.097, 17.487], [2.96, 2.322, 14.197], [2.447, 7.38, 14.448], [6.274, 9.85, 12.734], [3.271, 4.006, 18.028], [0.475, 9.104, 19.818], [7.481, 4.375, 12.865], [0.142, 0.501, 15.359], [5.904, 7.54, 15.902], [9.567, 6.398, 14.96], [1.934, 2.407, 16.238], [4.774, 3.978, 19.48]]}, "run_times": ["melt and quench of 2 cells with the learned potential PET-MAD, 64 runs (167 atoms): 2,063 to 5,557 s each on 4 vCPUs (AMD EPYC, Intel Xeon).", "r²SCAN relaxation, 128 runs (167 atoms): 404 to 10,695 s each on 16 vCPUs (AMD EPYC, Intel Xeon).", "HSE06 single point, 3 runs (167 atoms): 471 to 1,102 s each on 16 vCPUs (AMD EPYC, Intel Xeon)."]}